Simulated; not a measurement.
{"formula": "V4AuC2S", "space_group": "P-6m2", "property": "relaxed structure and formation energy", "method": {"name": "r²SCAN", "program": "dft", "known_error": "On alloys and other crystals with few anions or none in our tests, it missed measured formation enthalpies by 0.05 eV per atom and volumes by 1.5% on average. Its competing phases and elements may have used any of our builds. Put on one zero, their energies agreed within 0.13 meV per atom in nine of ten, but about one magnetic run in fifty ended in another state."}, "notes": ["A learned potential took the relaxation's first steps, and DFT finished it. No distortion of lower symmetry was looked for, except any that an order of spins or orbitals brings, so the crystal may be unstable against one.", "The values with spin–orbit coupling rest on a further run, with no atom moved. All the others leave it out.", "The hull is built from a list of measured and predicted phases of these elements, in the same method. Most of those were relaxed by a learned potential and then loosely by DFT, which in a few left the potential's cell as it was.", "In our tests the cohesive energies of 22 transition metals missed by 0.4 eV per atom on average, and a compound carries its elements' errors in proportion.", "The states at the Fermi level are averaged over about 0.1 eV.", "A label such as V1 counts that element's sites, in the structure's order.", "Our list of phases has no other structure of this formula, so none was compared."], "values": {"formation_energy_eV_per_atom": -0.642, "energy_above_hull_meV_per_atom": 87, "cohesive_energy_eV_per_atom": 5.68, "band_gap_eV": 0.0, "states_at_fermi_level_per_eV_per_atom": 0.73, "unenhanced_sommerfeld_coefficient_mJ_per_K2_per_mol_of_atoms": 1.72, "density_g_per_cm3": 8.03, "volume_Å3_per_atom": 11.81, "magnetic_order": "none", "formation_energy_with_spin_orbit_eV_per_atom": -0.648, "band_gap_with_spin_orbit_eV": 0.0, "states_at_fermi_level_with_spin_orbit_per_eV_per_atom": 0.74, "dimensions_of_bonding": 3, "is_polar": false, "nearest_neighbours_Å": {"V–C": 2.0, "V–S": 2.4, "V–Au": 2.81}, "neighbours": {"V1": "3 C at 2.07 Å, 3 S at 2.40 Å and 10 V (3 at 2.71, 6 at 3.04 and 1 at 3.27 Å) [VC₃S₃ octahedron, angles 79 to 94°]", "V2": "3 C at 2.00 Å, 9 V (3 at 2.71 and 6 at 3.04 Å) and 3 Au at 2.81 Å", "Au": "6 V at 2.81 Å and 6 Au at 3.04 Å [anticuboctahedron]", "C": "6 V (3 at 2.00 and 3 at 2.07 Å)", "S": "6 V at 2.40 Å"}, "lowest_mixture_of_other_formulas": [{"formula": "V6C5", "space_group": "P3_112", "share_of_atoms": 0.516, "formation_energy_eV_per_atom": -0.662, "structure_is_from": "the Materials Project"}, {"formula": "VS", "space_group": "P6_3/mmc", "share_of_atoms": 0.25, "formation_energy_eV_per_atom": -1.319, "structure_is_from": "the Materials Project"}, {"formula": "VAu2", "space_group": "Immm", "share_of_atoms": 0.188, "formation_energy_eV_per_atom": -0.168, "structure_is_from": "the Materials Project"}, {"formula": "V2C", "space_group": "Pnma", "share_of_atoms": 0.047, "formation_energy_eV_per_atom": -0.572, "structure_is_by_analogy": true}], "energy_above_that_mixture_meV_per_atom": 87}, "structure": {"cell": {"a": 3.043, "c": 11.78}, "sites": [["V", "2g", 0, 0, 0.3611], ["V", "2h", "1/3", "2/3", 0.1862], ["Au", "1a", 0, 0, 0], ["C", "2i", "2/3", "1/3", 0.2678], ["S", "1d", "1/3", "2/3", 0.5]], "relaxed_in": "r²SCAN", "before_relaxation": {"source": "a calculated one from the Open Quantum Materials Database", "space_group": "P-6m2", "cell": {"a": 3.037, "c": 11.955}, "sites": [["V", "2g", 0, 0, 0.3618], ["V", "2h", "1/3", "2/3", 0.1872], ["Au", "1a", 0, 0, 0], ["C", "2i", "2/3", "1/3", 0.2691], ["S", "1d", "1/3", "2/3", 0.5]]}}, "notes_on_the_results": {"notes": ["Through its 3 C and 3 S, V1 shares a face with 1 V, edges with 9 V, and corners with 9 V (V–C/S–V 137 to 177°). Through its 3 C, V2 shares edges with 3 V, and corners with 9 V (V–C–V 99 to 177°). That count leaves out Au.", "The formation energy is relative to bcc V, fcc Au, graphite and orthorhombic S₈.", "The V₂C in the mixture lies 9 meV per atom below a measured form, which is in space group Pbcn (COD 1533881).", "No lower state came from starting with parallel or opposed spins. The first, coarse run had moments, which died in the relaxation."]}, "run_times": {"relaxation_and_ground_state": ["The learned potential PET-OMat, first guess at the structure, which DFT may not use (8 atoms): 10 s on 4 vCPUs (AMD EPYC).", "r²SCAN single point, 12 runs: from 11 s (8 atoms, 784 k-points, light settings) to 44 s (16 atoms, 338 k-points, spin-polarised, light settings) on 4 vCPUs, summing to 4.1 min.", "r²SCAN single point, 4 runs (16 atoms, 392 k-points, spin-polarised, light settings): 29 to 53 s each on 16 vCPUs (AMD EPYC), summing to 2.5 min.", "r²SCAN relaxation, 2 runs (8 atoms, 576 k-points, spin-polarised, 6 steps): 15 to 16 s each on 16 vCPUs (AMD EPYC).", "r²SCAN single point with band energies (8 atoms, 676 k-points, bands at 216 k-points): 14 s on 4 vCPUs (AMD EPYC).", "r²SCAN single point with density of states (8 atoms, 300 k-points, 2,400-point k-mesh for the density of states): 19 s on 4 vCPUs (AMD EPYC).", "r²SCAN+SOC single point with density of states (8 atoms, 300 k-points, 2,400-point k-mesh for the density of states): 21 s on 16 vCPUs (Intel Xeon).", "Together these used 74 vCPU-minutes."]}}